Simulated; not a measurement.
{"formula": "ScCrO3", "space_group": "Pnma", "property": "electronic permittivity and Born charges", "method": {"name": "HSE06 perturbation theory, with the ions held, on the structure from r²SCAN+U (U = 1 eV on Cr), in its magnetic order", "program": "dft", "known_error": "In our tests of HSE06 on 15 magnetic insulators, beside four in which it gave no value or didn't finish, the electronic permittivity was typically 6% from the measured one, and no crystal's mean error was much over 10%, except in two compounds of Eu, whose values were 20 and 51% too high."}, "notes": ["The indices and the reflectance, at normal incidence, hold well below the gap and above the vibrations, and the polarisability is by Clausius and Mossotti's relation. A single permittivity is a mean over directions, and the single index and the reflectance follow from the mean electronic permittivity. The principal indices are listed lowest first, and the birefringence is their spread.", "Tensors have x along a and y in the plane of a and b, and a Born tensor is that of the atom at its site's listed position, with a row for each direction of the field. An element's sites are numbered in the structure's order.", "The structure's stability wasn't tested in HSE06.", "The remaining notes are on the crystal's structure and ground state.", "In our tests on oxides, the gap in r²SCAN with a U missed measured ones by 0.5 eV on average, and was about as often too wide as too narrow.", "r²SCAN+U can choose the wrong magnetic order, or give one to a crystal that really has none."], "values": {"electronic_permittivity": 4.85, "refractive_index": 2.2, "principal_refractive_indices": [2.171, 2.201, 2.234], "birefringence": 0.063, "reflectance_below_the_gap": 0.141, "electronic_polarisability_Å3_per_formula_unit": 6.69, "electronic_permittivity_tensor": [[4.99, 0, 0], [0, 4.71, 0], [0, 0, 4.85]], "born_charges_e": [{"site": "Sc", "mean": 3.9, "tensor": [[4.13, 0, 0.14], [0, 3.55, 0], [0.23, 0, 4.03]]}, {"site": "Cr", "mean": 3.24, "tensor": [[3.39, -0.12, 0.02], [-0.18, 3.15, -0.08], [0.21, 0.21, 3.2]]}, {"site": "O1", "mean": -2.38, "tensor": [[-1.94, 0, -0.52], [0, -2.86, 0], [-0.46, 0, -2.34]]}, {"site": "O2", "mean": -2.38, "tensor": [[-2.79, 0.22, 0.47], [0.22, -1.92, 0.02], [0.48, -0.04, -2.45]]}]}, "structure": {"cell": {"a": 5.359, "b": 7.403, "c": 5.026}, "sites": [["Sc", "4c", 0.0718, 0.25, 0.4748], ["Cr", "4a", 0, 0, 0], ["O", "4c", 0.4395, 0.25, 0.6388], ["O", "8d", 0.1911, 0.5701, 0.6847]], "relaxed_in": "r²SCAN+U (U = 1 eV on Cr)", "starting_structure": "a calculated one from the Materials Project"}, "ground_state": {"method": "r²SCAN+U", "program": "dft", "energy_above_hull_meV_per_atom": 23, "magnetic_order": "antiferromagnetic"}, "run_times": {"this_property": ["HSE06 single point (20 atoms, 24 k-points, spin-polarised): 36 s on 16 vCPUs (AMD EPYC).", "HSE06 DFPT permittivity and Born charges with their ground state (20 atoms, 24 k-points, spin-polarised): 16 min on 16 vCPUs (Intel Xeon).", "Together these used 4.3 vCPU-hours."]}}